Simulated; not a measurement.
{"formula": "SrO", "space_group": "Fm-3m", "property": "the cohesive energy", "method": {"name": "diffusion Monte Carlo on cohesion, starting from the crystal as relaxed in r²SCAN", "program": "QMCPACK 4.4.0; Quantum ESPRESSO 7.5", "as_run": ["QMCPACK calculated the energy by diffusion Monte Carlo, with the nodes of LDA's orbitals, for the structure that r²SCAN relaxed, and moved no atom."], "by_quantity": ["cohesive energy: diffusion Monte Carlo"], "in_general": "Fixed-node diffusion Monte Carlo on LDA's orbitals with ccECP pseudopotentials, extrapolated from two supercells and two time steps, without vibrations or spin–orbit coupling. In our tests this set-up missed twelve simple crystals' measurements without zero-point energy (Goldzak et al., 2022) by 0.05 eV per atom on average and 0.12 at most. r²SCAN's average was 0.06. This set-up missed some compounds of Ti or later groups' metals by up to 0.8. Quantum ESPRESSO gives the crystal's orbitals and size corrections, and QMCPACK its energy. The free atoms are QMCPACK's on PySCF's orbitals, or PySCF's alone for H, Li, Be, Na and Mg. Our own scripts extrapolate the energies.", "caveats": ["The error is that of the walks' statistics and of the extrapolation from two supercells to an endless crystal, with an allowance for the fixed nodes and the pseudopotentials. That allowance, 0.06 eV per atom, mostly cancels between two forms of one formula. But a run scatters by about 0.02, or about its statistical error where that is larger, and such scatter doesn't cancel."]}, "notes": ["QMCPACK calculated the energy by diffusion Monte Carlo, with the nodes of LDA's orbitals, for the structure that r²SCAN relaxed, and moved no atom.", "The error is that of the walks' statistics and of the extrapolation from two supercells to an endless crystal, with an allowance for the fixed nodes and the pseudopotentials. That allowance, 0.06 eV per atom, mostly cancels between two forms of one formula. But a run scatters by about 0.02, or about its statistical error where that is larger, and such scatter doesn't cancel. The statistical error is a chosen aim, which longer walks would lower."], "structure": {"cell": {"a": 5.16}, "sites": [["Sr", "4a", 0, 0, 0], ["O", "4b", 0.5, 0.5, 0.5]], "relaxed_in": "r²SCAN", "starting_structure": "a measured one from the Crystallography Open Database"}, "values": {"cohesive_energy_by_diffusion_Monte_Carlo_in_eV_per_atom": 5.21, "correction_by_diffusion_Monte_Carlo_to_the_cohesive_energy_in_eV_per_atom": -0.08}, "notes_on_the_results": {"notes": ["Cohesive energy by diffusion Monte Carlo: 5.21 ± 0.08 eV per atom, from free atoms with the same pseudopotentials, without zero-point motion.", "r²SCAN itself gives 5.29 eV per atom, so the correction by diffusion Monte Carlo is −0.08 ± 0.08.", "The walks were in supercells of 8 and 32 atoms at a time step of 0.025 Ha⁻¹, and in the smaller at 0.05 too. Their cohesive energies were first corrected in LDA, by +0.012 and −0.019 eV per atom for their k-points, and by −0.899 and −0.225 for their size, after Kwee, Zhang and Krakauer (2008). The extrapolation to an endless crystal then changes the larger's by +0.046, and that to no time step by −0.074. The walks' statistics alone give an error of 0.019."], "on_the_method": {"uncertainty_of_the_calculation": {"cohesive energy": "0.08 eV per atom"}}}, "run_times": {"this_calculation": ["Quantum ESPRESSO, LDA ground states without and with the KZK finite-size correction (2 atoms, 8×8×8 k-mesh, 420 Ry cutoff): 25 s on 16 vCPUs (AMD EPYC)."]}}